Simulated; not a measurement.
{"formula": "Ir0.75Pt0.25Ge", "space_group": "Pnma", "property": "random alloy", "of": {"alloy": "Ir1-xPtxGe", "x": 0.25}, "method": {"name": "r²SCAN on a special quasirandom cell of 64 atoms, at 0 K and without the entropy of mixing", "program": "The DFT code, and icet 4.0 for the arrangement", "known_error": "We have no test on such alloys, and in our tests on eight alloys of two metals, the mixing energy missed the measured or fitted one by 17 meV per atom on average, and by 48 in Cu–Au."}, "notes": ["Neither end member was found to have moments, and the cell was calculated without spin.", "The formation energy is relative to fcc Ir, fcc Pt and diamond Ge."], "values": {"mixing_energy_meV_per_atom": -33.2, "interaction_parameter_eV_per_shared_site": -0.354, "formation_energy_eV_per_atom": -0.402, "density_g_per_cm3": 13.98, "volume_Å3_per_atom": 15.77, "volume_above_vegards_law_percent": -0.4}, "structure": {"cell": {"a": 5.573, "b": 3.596, "c": 6.296}, "sites": [[{"Ir": 0.75, "Pt": 0.25}, "4c", -0.002, 0.25, 0.2058], ["Ge", "4c", 0.19, 0.25, 0.5788]], "relaxed_in": "r²SCAN", "starting_structure": "one between the relaxed IrGe and PtGe, both begun in the structure of IrGe, which is a measured one from the Crystallography Open Database"}, "ground_state": {"method": "r²SCAN", "program": "dft", "energy_above_hull_meV_per_atom": 0}, "notes_on_the_results": {"notes": ["Among measured and predicted phases the hull is of Ir3PtGe4 (Pm), and lies 33 meV per atom below the end members in this structure, from which the mixing energy is taken.", "The mixing energy takes the end members on the cell's own k-points, and would be −32.6 meV per atom with them on their usual meshes. In our tests on small cells of metals, the k-points left errors of up to 4 meV per atom in the mixing energy.", "The structure is the supercell's average, in IrGe's symmetry, and the atoms lie up to 0.08 Å from its sites. A learned potential took the relaxation's first steps, and DFT finished it.", "Another structure of this formula, one from OQMD in space group Pm, is level with the crystal, and has nearly the same volume."]}, "run_times": {"this_property": ["r²SCAN single point, 5 runs (8 atoms): from 8 s (240 k-points, spin-polarised, light settings) to 22 s (72 k-points, spin-polarised) on 4 vCPUs, summing to 77 s.", "r²SCAN relaxation (8 atoms, 320 k-points, 6 steps): 6 s on 16 vCPUs (AMD EPYC).", "r²SCAN relaxation (8 atoms, 672 k-points, 6 steps): 67 s on 4 vCPUs (Intel Xeon Platinum 8259CL).", "r²SCAN single point with band energies (8 atoms, 360 k-points, bands at 305 k-points): 22 s on 4 vCPUs (Intel Xeon Platinum 8488C).", "r²SCAN single point with density of states (8 atoms, 192 k-points, 1,536-point k-mesh for the density of states): 12 s on 4 vCPUs (Intel Xeon 6975P-C).", "r²SCAN+SOC single point with density of states (8 atoms, 192 k-points, 1,536-point k-mesh for the density of states): 97 s on 4 vCPUs (Intel Xeon Platinum 8488C).", "The learned potential PET-MAD, first guess at the structure, which DFT may not use (8 atoms): 12 s on 4 vCPUs (AMD EPYC).", "r²SCAN single point, 7 runs (8 atoms): from 7 s (240 k-points, light settings) to 27 s (1,000 k-points) on 4 vCPUs (AMD EPYC), summing to 1.8 min.", "r²SCAN single point (64 atoms, 5×5×5 k-mesh): 4.8 min on 16 vCPUs (AMD EPYC).", "r²SCAN relaxation, 3 runs: from 7 s (8 atoms, 300 k-points, 5 steps) to 4.2 min (64 atoms, 48 k-points, 5 steps) on 16 vCPUs (AMD EPYC), summing to 4.5 min.", "r²SCAN single point with band energies (8 atoms, 350 k-points, bands at 271 k-points): 8 s on 16 vCPUs (AMD EPYC).", "The learned potential PET-MAD, relaxations of the shaken end members, with the choice of their supercell (64 atoms): 64 s on 4 vCPUs (AMD EPYC).", "icet and the learned potential PET-MAD, search for a special quasirandom structure, and its relaxation to start DFT from (64 atoms): 39 s on 4 vCPUs (AMD EPYC).", "Together these used 3.1 vCPU-hours.", "Of these, the runs added for a random alloy's supercell (methods run: r²SCAN, a learned potential) used 3.0 vCPU-hours.", "A calculation may also rest on runs that weren't added for it.", "Its runs, timed or not, include those on its pure end members."]}}